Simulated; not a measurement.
{"formula": "Ba2ZnZrS5", "space_group": "Cmc2_1", "property": "Seebeck coefficient against doping and temperature", "of": {"carriers": "holes"}, "method": {"name": "Boltzmann equation at a constant relaxation time, on r²SCAN's bands with spin–orbit coupling and without rVV10", "program": "The DFT code and BoltzTraP2 26.3.1", "known_error": "In our only tests with gaps over 1 eV in r²SCAN, on three oxides and TiCoSb, whose gaps reach 2.2 eV, it fell short of all 14 measured coefficients, typically by a third. Our checks add no k-points between the lines that a note describes, so a value can occasionally be off by several times what they show, above all where many bands cross near an edge, as in a supercell."}, "notes": ["Each mass is that of one parabolic band with as many holes and the same conductivity or Seebeck coefficient.", "The values without an axis are for grains of all orientations side by side.", "While one sign of carrier conducts, the coefficient depends on how the relaxation time changes with energy, and not on its length. The second set of values has scattering in proportion to the density of states, which in doped crystals missed measurements by more, nearly always falling short, and sometimes had the wrong sign.", "Doping only moves the Fermi level in the static crystal's bands, which is crude at 10²¹ per cm³. Phonon drag and polarons are left out, and whether the crystal can be so doped or so heated isn't calculated.", "The remaining notes are on the crystal's structure and ground state.", "The gap in r²SCAN+rVV10 is typically 20 to 30% too narrow, by our tests."], "caution": "Some of these results are doubtful; see the notes after them.", "structure": {"cell": {"a": 3.963, "b": 17.829, "c": 12.6}, "sites": [["Ba", "4a", 0, 0.1123, 0], ["Ba", "4a", 0, 0.1271, 0.3777], ["Zn", "4a", 0, 0.4436, 0.2421], ["Zr", "4a", 0, 0.2084, 0.6739], ["S", "4a", 0, 0.0606, 0.6435], ["S", "4a", 0, 0.2885, 0.0398], ["S", "4a", 0, 0.307, 0.3119], ["S", "4a", 0, 0.3465, 0.6854], ["S", "4a", 0, 0.4991, 0.4026]], "relaxed_in": "r²SCAN+rVV10", "starting_structure": "a calculated one from the Alexandria database"}, "values": {"net_doping_per_cm3": [1e+18, 1e+19, 1e+20, 1e+21], "seebeck_coefficient_microvolt_per_K": {"300 K": [561, 366, 193, 67], "600 K": [682, 484, 292, 125], "900 K": [681, 545, 349, 168]}, "seebeck_coefficient_with_scattering_by_density_of_states_microvolt_per_K": {"300 K": [457, 263, 100, 14], "600 K": [585, 387, 199, 58], "900 K": [473, 458, 266, 102]}, "seebeck_coefficient_by_axis_microvolt_per_K": {"a": {"300 K": [546, 352, 189, 87], "600 K": [697, 499, 309, 150], "900 K": [666, 568, 374, 192]}, "b": {"300 K": [565, 370, 191, 61], "600 K": [671, 473, 278, 103], "900 K": [715, 521, 324, 136]}, "c": {"300 K": [578, 382, 199, null], "600 K": [670, 472, 277, null], "900 K": [null, null, null, null]}}, "conductivity_over_relaxation_time_1e18_per_ohm_m_s": {"300 K": [0.019, 0.18, 1.7, 11], "600 K": [0.013, 0.13, 1.2, 9.5], "900 K": [0.01, 0.099, 0.97, 8.2]}, "conductivity_over_relaxation_time_by_axis_1e18_per_ohm_m_s": {"a": {"300 K": [0.025, 0.24, 2.1, 15], "600 K": [0.017, 0.17, 1.6, 14], "900 K": [0.015, 0.14, 1.4, 13]}, "b": {"300 K": [0.012, 0.12, 1.1, 7.0], "600 K": [0.0081, 0.08, 0.77, 5.5], "900 K": [0.0058, 0.057, 0.55, 4.3]}, "c": {"300 K": [0.019, 0.19, 1.9, null], "600 K": [0.013, 0.13, 1.3, null], "900 K": [null, null, null, null]}}, "undoped_seebeck_coefficient_microvolt_per_K": {"600 K": -590, "900 K": -454}, "undoped_seebeck_coefficient_with_scattering_by_density_of_states_microvolt_per_K": {"600 K": -897, "900 K": -674}, "undoped_seebeck_coefficient_by_axis_microvolt_per_K": {"a": {"600 K": -809, "900 K": -578}, "b": {"600 K": 785, "900 K": 621}, "c": {"600 K": null, "900 K": null}}, "undoped_conductivity_over_relaxation_time_1e18_per_ohm_m_s": {"600 K": 4.8e-05, "900 K": 0.0047}, "undoped_conductivity_over_relaxation_time_by_axis_1e18_per_ohm_m_s": {"a": {"600 K": 0.0001, "900 K": 0.01}, "b": {"600 K": 9.2e-06, "900 K": 0.00069}, "c": {"600 K": 3.4e-05, "900 K": 0.0031}}, "undoped_carriers_of_each_sign_per_cm3": {"600 K": 900000000000000.0, "900 K": 9.9e+16}, "fermi_level_below_the_valence_band_top_eV": {"300 K": [-0.1, -0.04, 0.03, 0.15], "600 K": [-0.27, -0.16, -0.03, 0.12], "900 K": [-0.48, -0.3, -0.12, 0.09]}, "conductivity_mass_in_electron_masses": {"300 K": [1.5, 1.5, 1.7, 2.5], "600 K": [2.2, 2.2, 2.3, 3.0], "900 K": [2.9, 2.9, 2.9, 3.4]}, "seebeck_mass_in_electron_masses": {"300 K": [1.7, 1.7, 1.9, 2.3], "600 K": [2.2, 2.2, 2.2, 2.4], "900 K": [2.3, 2.3, 2.3, 2.4]}, "highest_power_factor_over_relaxation_time_1e10_W_per_m_K2_s": {"300 K": 7.1, "600 K": 16, "900 K": 23}, "doping_at_that_power_factor_per_cm3": {"300 K": 3e+20, "600 K": 6e+20, "900 K": 1e+21}, "seebeck_coefficient_at_that_power_factor_microvolt_per_K": {"300 K": 132, "600 K": 160, "900 K": 168}, "gap_of_these_bands_eV": 1.23}, "ground_state": {"method": "r²SCAN+rVV10", "program": "dft", "energy_above_hull_meV_per_atom": 24, "magnetic_order": "none"}, "notes_on_the_results": {"notes": ["The undoped crystal's own electrons and holes change the coefficient by 10 μV/K or more up to 10¹⁸ per cm³ at 900 K, and the second set's often at heavier doping and lower temperature too. Those values hang on the gap, and on giving electrons and holes the same relaxation time. r²SCAN usually makes a gap too narrow. HSE06 gives these bands a gap of 1.78 eV.", "The bands have a gap of 1.23 eV, against a gap of 1.24 eV without spin–orbit coupling.", "The sums count the calculated bands' states within 1.2 eV of the band edges, with BoltzTraP2's limit on the Fermi function's argument (fd._FD_XMAX) set to 60. For the second set, our script finds the mean squared velocity at each energy in bins of 0.005 meV, on up to eight randomly shifted k-meshes.", "BoltzTraP2 interpolated the bands from 224 k-points that symmetry leaves distinct, and misses further points near the edges by about 2 meV. The crystal's lattice planes lie up to 12.6 Å apart, so each k-point near a band edge was put on a line of 12 across the zone, at right angles to those planes. As a check, the sums were repeated with lines of half as many, and with a Fourier series that is smoother from one line to the next, each time with other random shifts. That changes the given tables of Seebeck coefficients and conductivities by 5% or less, with a coefficient's size taken as at least 86 μV/K and at most 500. Any that it changes by over 5%, or doesn't give, is null, as is an axis's coefficient wherever its conductivity is. So is any mass or power factor that rests on one, or itself changes by over 10%, or whose best doping isn't settled.", "The undoped values hang on the gap, and the coefficient above all on the assumption that electrons and holes have the same relaxation time. At 600 and 900 K they hold only for a perfect crystal, since a real one's defects can outnumber so few carriers. At 300 K so few carriers cross the gap that they aren't given.", "The highest power factor is sought among the dopings of 10¹⁷ to 10²¹ per cm³ that give the coefficient the carriers' own sign, and leave the Fermi level within 0.5 eV of the gap. At 900 K it is still rising at one of those limits."]}, "run_times": {"this_property": ["r²SCAN single point (18 atoms, 24 k-points): 19 s on 4 vCPUs (AMD EPYC).", "r²SCAN single point (18 atoms, 120 k-points): 14 s on 16 vCPUs (AMD EPYC).", "r²SCAN single point with band energies (18 atoms, 24 k-points, bands at 48 k-points): 18 s on 16 vCPUs (AMD EPYC).", "r²SCAN single point with band energies (18 atoms, 24 k-points, bands at 8 k-points): 20 s on 4 vCPUs (AMD EPYC).", "r²SCAN+SOC single point with band energies, 3 runs (18 atoms, 24 k-points): from 52 s (bands at 28 k-points) to 88 s (bands at 62 k-points) on 16 vCPUs (Intel Xeon), summing to 3.8 min.", "r²SCAN+SOC single point with band energies (18 atoms, 24 k-points, bands at 114 k-points): 88 s on 16 vCPUs (Intel Xeon).", "BoltzTraP2, band interpolation and Boltzmann transport, 3 runs (18 atoms, 28 bands): from 17 s (179 irreducible k-points) to 18 s (224 irreducible k-points) on 4 vCPUs (AMD EPYC), summing to 52 s.", "Together these used 98 vCPU-minutes."]}}